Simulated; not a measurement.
{"formula": "NbV2S", "space_group": "Cmcm", "property": "magnetic ground state among collinear orders", "method": {"name": "r²SCAN", "program": "dft", "known_error": "On metals of V to Ni other than oxides and halides in our tests, it told rightly whether a magnet has a net moment or is an antiferromagnet in 82 of 96, made strong magnets' net moments 14% too large on average, and gave moments to 13 of 22 that have no magnetic order. Its competing phases and elements may have used one too. Put on one zero, their energies agreed within 0.13 meV per atom in nine of ten, but about one magnetic run in fifty ended in another state."}, "values": {"magnetic_order": "none", "kind_of_order_is_decided_in_this_method": true, "net_moment_μB_per_formula_unit": 0.0}, "structure": {"cell": {"a": 3.283, "b": 9.221, "c": 7.227}, "sites": [["Nb", "4c", 0, 0.0462, 0.25], ["V", "8f", 0, 0.3515, 0.0537], ["S", "4c", 0, 0.7615, 0.25]], "relaxed_in": "r²SCAN", "starting_structure": "a calculated one from the Alexandria database"}, "ground_state": {"method": "r²SCAN", "program": "dft", "energy_above_hull_meV_per_atom": 50}, "notes_on_the_results": {"notes": ["No lower state came from starting with parallel or opposed spins."]}}